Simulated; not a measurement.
{"formula": "LaMgPd", "space_group": "Pnma", "property": "plasma frequency and Fermi velocity", "method": {"name": "r²SCAN", "program": "The DFT code and BoltzTraP2 26.3.1", "known_error": "In our tests on 28 metals, its plasma frequencies missed the measured ones by 13% in the median and were mostly too high, most of all in the magnets Fe and FeSn, at 1.7 and 2.6 times the measured."}, "notes": ["BoltzTraP2 interpolated the bands from 858 irreducible k-points. The sums over the Fermi surface are at 300 K, without spin–orbit coupling. The plasma frequency is Drude's, unscreened. All electrons are taken to have one mean free path λ, which isn't calculated. Correlations that make electrons heavier are left out."], "structure": {"cell": {"a": 7.42, "b": 4.406, "c": 8.776}, "sites": [["La", "4c", 0.0464, 0.25, 0.1813], ["Mg", "4c", 0.129, 0.25, 0.5594], ["Pd", "4c", 0.2526, 0.25, 0.8812]], "relaxed_in": "r²SCAN", "starting_structure": "a calculated one from the Alexandria database"}, "values": {"plasma_frequency_eV": 3.36, "rms_fermi_velocity_1e5_m_per_s": 3.83, "resistivity_times_mean_free_path_1e-16_ohm_m2": 18.0, "lowest_plasma_frequency_eV": 2.51, "highest_plasma_frequency_eV": 4.06, "resistivity_times_mean_free_path_along_best_axis_1e-16_ohm_m2": 12.5, "resistivity_times_mean_free_path_along_worst_axis_1e-16_ohm_m2": 29.8}, "ground_state": {"method": "r²SCAN", "program": "dft", "energy_above_hull_meV_per_atom": 12, "magnetic_order": "none"}, "notes_on_the_results": {"notes": ["The plasma frequency is 4.06 eV along b, 3.32 along a and 2.51 along c, with a root mean square of 3.36. On their own k-mesh, these sums have 0.70 states per eV and atom at the Fermi level.", "The resistivity times λ is 12.5 × 10⁻¹⁶ Ω m² along b, 19.0 along a and 29.8 along c, with a harmonic mean of 18.0.", "The remaining notes are on the crystal's structure and ground state.", "The crystal lies 12 meV per atom above another structure of this formula, one from the Materials Project in space group P-62m."]}, "run_times": {"this_property": ["r²SCAN single point with band energies, 7 runs (12 atoms, 168 k-points): from 15 s (bands at 138 k-points) to 33 s (bands at 858 k-points) on 16 vCPUs (AMD EPYC), summing to 2.6 min.", "BoltzTraP2, band interpolation and Boltzmann transport, 4 runs (12 atoms): from 4 s (8 bands, 60 irreducible k-points) to 6 s (10 bands, 858 irreducible k-points) on 4 vCPUs (Intel Xeon), summing to 19 s.", "Together these used 43 vCPU-minutes."]}}